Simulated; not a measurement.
{"material": "Zr5Sb3As", "space_group": "P6_3/mcm (193)", "method": "Plane-wave PAW DFT in our DFT code, on a perfect, fully ordered crystal, which may really be disordered, or stable only at another pressure or temperature. The main method, r²SCAN, relaxed it at 0 K within its space group, and searched its primitive cell for a lower electronic or magnetic state. Its Fermi surface is in r²SCAN, PBEsol, LAK (the meta-GGA of Lebeda, Aschebrock and Kümmel), HSE06 and r²SCAN with spin–orbit coupling, all from that structure and any moments, with no further search. Spin–orbit coupling is left out unless it's named. The interpolated bands were cut into sheets at a row of energies, for a thermal mean at 295 K, and Chambers's formula was summed over the electrons' semiclassical orbits on them, without magnetic breakdown. Except in any section on phonons, the scattering isn't calculated. Every state is assumed to have either the same mean free path λ or the same relaxation time, whose size then cancels from the weak-field Hall coefficient. In r²SCAN, PBEsol, LAK, HSE06 and r²SCAN with spin–orbit coupling the sheets are the program's coarser ones, since the run with the usual ones failed. The Hall tensors for assumed scattering in r²SCAN, PBEsol, LAK, HSE06 and r²SCAN with spin–orbit coupling, at 295 K, and any bands' parts of them, come instead from further runs, in which our own code summed the weak-field limit of Chambers's formula over the sheets' triangles, with no orbits. Those sheets were cut at the usual accuracy, though in PBEsol, LAK, HSE06 and r²SCAN with spin–orbit coupling without the program's optional refinement.", "definitions": "The Hall tensor R is that of E = (R B) × J, and is negative for electrons. Its mean is a third of its trace. The Hall density is 1/|eR|, from that mean, and counts the carriers only for a single round pocket. ρλ is the resistivity times an equal path, and its mean is that of the mean conductivity. The Hall mobility is the size of the mean R over the mean resistivity, so in an anisotropic metal it mixes directions. It's left out where the anisotropy is extreme, or puts it above the mobility for every choice of axes. The ballistic conductance is per area of the named plane. x lies along a, y in the plane of a and b, and z at right angles to both.", "tests": "Our tests, as shares of a Hall tensor's largest component (or of 0.5e-10 m³/C, if that is more), for assumed scattering: in the main method, finer meshes and sheets moved about 4,000 metals' tensors at 0 K by a median 0.3%, about one in 100 by over 10%, and the worst by 56%. Our own sum over the triangles stands in for the orbits where the usual sheets failed, where ρλ differs over tenfold between directions, or where the tensors at 0 and 295 K lie very far apart. In PBEsol, VASP with BoltzTraP2 repeated 131 cells of up to 8 atoms within a median 2.5% for equal paths and 5% for equal times, though a tenth were over about 20% off, and the worst 73%. The finer settings moved the mean transverse magnetoresistance at 100 T nm by a median 0.3% of itself and up to 20%, where it's over 0.001%. HSE06's k-mesh is twice as coarse as the others', and neither it nor the phonons' meshes were tested.", "lab_check": "Our Hall coefficients missed their lab check, which was fixed beforehand for equal paths. In 15 nonmagnetic compounds at room temperature, two of them silicides and none an aluminide, the main method's differed from the measured ones by a median 59%, with one sign wrong, and 5 of 14 elements' signs were wrong too. For equal times the compounds' differed by 57%, with no sign wrong. With the phonons' own scattering they differed by 39%, with no sign wrong, in the 14 that gave a value. Most of the measurements are of films or were read off figures, and three doubtful ones were left out. Other studies of three of our worst misses, which we looked for only afterwards, differ from those used by up to tenfold and lie nearer to ours, so these figures may overstate our errors up to twofold.", "series": ["Crystals in P6_3/mcm with 6 Sb, 4+6 Zr and 2 X in the primitive cell: Hall coefficients"], "doubts": ["Some of these results are doubtful; see the notes after them."], "with_the_phonons'_scattering": "Its phonons weren't calculated, so its stability is unchecked too.", "Hall_coefficient_at_295_K_for_assumed_scattering_1e-10_m3_C": {"r²SCAN": {"equal_mean_free_paths": {"field along a": -5.3, "field along c": 1.46, "mean": -3.05}, "equal_relaxation_times": {"field along a": -6.81, "field along c": -1.36, "mean": -5.0}}, "PBEsol": {"equal_mean_free_paths": {"field along a": -6.0, "field along c": 2.72, "mean": -3.09}, "equal_relaxation_times": {"field along a": -7.51, "field along c": -2.19, "mean": -5.74}}, "LAK": {"equal_mean_free_paths": {"field along a": -4.84, "field along c": 1.95, "mean": -2.58}, "equal_relaxation_times": {"field along a": -6.44, "field along c": -0.739, "mean": -4.54}}, "HSE06": {"equal_mean_free_paths": {"field along a": -4.25, "field along c": 2.31, "mean": -2.06}, "equal_relaxation_times": {"field along a": -5.99, "field along c": 0.372, "mean": -3.87}}, "r²SCAN with spin–orbit coupling": {"equal_mean_free_paths": {"field along a": -5.29, "field along c": -1.31, "mean": -3.96}, "equal_relaxation_times": {"field along a": -7.91, "field along c": -5.19, "mean": -7.0}}}, "its_mean_for_equal_paths": {"sign": "All 5 methods with a value have it negative, though they share that assumption.", "range_across_methods_1e-10_m3_C": 1.9, "as_percent_of_their_mean_size": 64.0}, "from_that_mean": {"r²SCAN": {"sign": "as of electrons", "Hall_density_1e22_per_cm3": 2.05, "Hall_density_per_atom": 0.436, "Hall_mobility_for_each_nm_of_path_cm2_V_s": 1.7}, "PBEsol": {"sign": "as of electrons", "Hall_density_1e22_per_cm3": 2.02, "Hall_density_per_atom": 0.43, "Hall_mobility_for_each_nm_of_path_cm2_V_s": 1.69}, "LAK": {"sign": "as of electrons", "Hall_density_1e22_per_cm3": 2.42, "Hall_density_per_atom": 0.516, "Hall_mobility_for_each_nm_of_path_cm2_V_s": 1.43}, "HSE06": {"sign": "as of electrons", "Hall_density_1e22_per_cm3": 3.03, "Hall_density_per_atom": 0.646, "Hall_mobility_for_each_nm_of_path_cm2_V_s": 1.14}, "r²SCAN with spin–orbit coupling": {"sign": "as of electrons", "Hall_density_1e22_per_cm3": 1.57, "Hall_density_per_atom": 0.336, "Hall_mobility_for_each_nm_of_path_cm2_V_s": 2.05}}, "by_band_in_r²SCAN_for_equal_paths": {"about": "The bands near the Fermi level, upwards in energy, but for those with next to no part. Two that a screw axis sticks together on a face of the zone count as one.", "bands": [{"percent_of_the_conductivity": 50.7, "part_of_the_mean_Hall_coefficient_1e-10_m3_C": 4.57}, {"percent_of_the_conductivity": 49.3, "part_of_the_mean_Hall_coefficient_1e-10_m3_C": -7.62}]}, "magnetoresistance": {"about": "The rise of the resistivity in a field, in % and to no finer than 0.001, for equal paths. It depends only on the field times the path. A mean is over fields and currents along x, y and z. These values have no lab check.", "transverse_mean": {"r²SCAN": {"100 T nm": 4.9, "1000 T nm": 96.0}, "PBEsol": {"100 T nm": 4.9, "1000 T nm": 96.0}, "LAK": {"100 T nm": 4.6, "1000 T nm": 98.0}, "HSE06": {"100 T nm": 4.9, "1000 T nm": 98.0}, "r²SCAN with spin–orbit coupling": {"100 T nm": 4.3, "1000 T nm": 96.0}}, "longitudinal_mean": {"r²SCAN": {"100 T nm": 3.0, "1000 T nm": 35.0}, "PBEsol": {"100 T nm": 2.9, "1000 T nm": 38.0}, "LAK": {"100 T nm": 2.8, "1000 T nm": 34.0}, "HSE06": {"100 T nm": 2.9, "1000 T nm": 34.0}, "r²SCAN with spin–orbit coupling": {"100 T nm": 2.1, "1000 T nm": 29.0}}, "in_r²SCAN_at_100_T_nm": {"field along x": {"current along x": 3.4, "current along y": 5.9, "current along z": 4.3}, "field along y": {"current along x": 5.8, "current along y": 3.4, "current along z": 4.3}, "field along z": {"current along x": 4.6, "current along y": 4.6, "current along z": 2.1}}}, "Fermi_surface": {"r²SCAN": {"rho_lambda_1e-16_ohm_m2": {"along a": 21.9, "along c": 13.2, "mean": 17.9}, "mean_speed_1e5_m_s": 3.85, "ballistic_conductance_1e15_S_m2": {"(0001)": 0.498, "(10-10)": 0.364, "(11-20)": 0.368, "(10-11)": 0.462}}, "PBEsol": {"rho_lambda_1e-16_ohm_m2": {"along a": 23.1, "along c": 13.0, "mean": 18.3}, "mean_speed_1e5_m_s": 3.62, "ballistic_conductance_1e15_S_m2": {"(0001)": 0.502, "(10-10)": 0.35, "(11-20)": 0.353, "(10-11)": 0.457}}, "LAK": {"rho_lambda_1e-16_ohm_m2": {"along a": 21.5, "along c": 13.6, "mean": 18.0}, "mean_speed_1e5_m_s": 3.85, "ballistic_conductance_1e15_S_m2": {"(0001)": 0.491, "(10-10)": 0.369, "(11-20)": 0.372, "(10-11)": 0.455}}, "HSE06": {"rho_lambda_1e-16_ohm_m2": {"along a": 21.3, "along c": 13.9, "mean": 18.1}, "mean_speed_1e5_m_s": 4.4, "ballistic_conductance_1e15_S_m2": {"(0001)": 0.479, "(10-10)": 0.368, "(11-20)": 0.373, "(10-11)": 0.452}}, "r²SCAN with spin–orbit coupling": {"rho_lambda_1e-16_ohm_m2": {"along a": 23.8, "along c": 14.0, "mean": 19.3}, "mean_speed_1e5_m_s": 3.66, "ballistic_conductance_1e15_S_m2": {"(0001)": 0.463, "(10-10)": 0.334, "(11-20)": 0.336, "(10-11)": 0.431}}}, "at_0_K": {"Hall_coefficient_1e-10_m3_C": {"r²SCAN": {"equal_mean_free_paths": {"field along a": -4.91, "field along c": -0.387, "mean": -3.4}, "equal_relaxation_times": {"field along a": -6.7, "field along c": -1.75, "mean": -5.05}}}, "largest_change_of_a_component_with_finer_meshes_and_sheets_in_r²SCAN": {"equal_mean_free_paths": {"1e-10_m3_C": 0.009, "percent_of_the_largest_component": 0.2}, "equal_relaxation_times": {"1e-10_m3_C": 0.016, "percent_of_the_largest_component": 0.2}}}, "copper_calculated_likewise": {"Hall_coefficient_at_295_K_1e-10_m3_C": {"with_the_phonons'_scattering": {"r²SCAN": -0.399, "PBEsol": -0.389, "RPBE": -0.477}, "equal_mean_free_paths": {"r²SCAN": -0.357, "PBEsol": -0.358, "LAK": -0.35, "HSE06": -0.375}, "equal_relaxation_times": {"r²SCAN": -0.452, "PBEsol": -0.453, "LAK": -0.444, "HSE06": -0.472}}, "transverse_magnetoresistance_at_100_T_nm_percent": {"r²SCAN": 0.027, "PBEsol": 0.027, "LAK": 0.027, "HSE06": 0.028}}, "structure_in_r²SCAN": {"conventional_cell": {"lengths_A": [8.6266, 8.6266, 5.9551], "angles_deg": [90.0, 90.0, 120.0]}, "primitive_vectors_A": [[8.6266, 0.0, 0.0], [-4.3133, 7.4709, 0.0], [0.0, 0.0, 5.9551]], "fractional_sites": [["Zr", 0.3333, 0.6667, 0.0], ["Zr", 0.6667, 0.3333, 0.5], ["Zr", 0.6667, 0.3333, 0.0], ["Zr", 0.3333, 0.6667, 0.5], ["Zr", 0.2624, 0.0, 0.25], ["Zr", 0.0, 0.2624, 0.25], ["Zr", 0.7376, 0.7376, 0.25], ["Zr", 0.7376, 0.0, 0.75], ["Zr", 0.0, 0.7376, 0.75], ["Zr", 0.2624, 0.2624, 0.75], ["Sb", 0.6043, 0.0, 0.25], ["Sb", 0.0, 0.6043, 0.25], ["Sb", 0.3957, 0.3957, 0.25], ["Sb", 0.3957, 0.0, 0.75], ["Sb", 0.0, 0.3957, 0.75], ["Sb", 0.6043, 0.6043, 0.75], ["As", 0.0, 0.0, 0.0], ["As", 0.0, 0.0, 0.5]]}, "notes_on_the_results": {"doubts": ["In HSE06 the program warned of a possible lower state, with a gap or unpaired spins, though true metals can get that warning too. None was searched for.", "For a field along at least one axis, the Hall coefficient's sign depends on the scattering."]}, "run_times": ["r²SCAN relaxation of the crystal, with a search for lower electronic states, in our DFT code (18 atoms): 113 s on 32 vCPUs (AMD EPYC).", "r²SCAN Fermi sheets at 295 K, with their orbits in a magnetic field, in our DFT code, in which at least one calculation stopped for want of memory: 71 s on 16 vCPUs (Intel Xeon).", "r²SCAN Fermi sheets at 295 K, with their orbits in a magnetic field, in our DFT code (18 atoms): 183 s on 16 vCPUs (AMD EPYC 9755).", "r²SCAN Fermi sheets at 0 K, with their orbits in a magnetic field, in our DFT code, 2 runs (18 atoms): 37 to 64 s each on 16 vCPUs (AMD EPYC).", "PBEsol Fermi sheets at 295 K, with their orbits in a magnetic field, in our DFT code, in which at least one calculation stopped for want of memory: 79 s on 16 vCPUs (Intel Xeon).", "PBEsol Fermi sheets at 295 K, with their orbits in a magnetic field, in our DFT code (18 atoms): 84 s on 16 vCPUs (Intel Xeon).", "LAK Fermi sheets at 295 K, with their orbits in a magnetic field, in our DFT code, in which at least one calculation stopped for want of memory: 112 s on 16 vCPUs (Intel Xeon).", "LAK Fermi sheets at 295 K, with their orbits in a magnetic field, in our DFT code (18 atoms): 75 s on 16 vCPUs (AMD EPYC).", "HSE06 Fermi sheets at 295 K, with their orbits in a magnetic field, in our DFT code, in which at least one calculation stopped for want of memory: 491 s on 16 vCPUs (Intel Xeon).", "HSE06 Fermi sheets at 295 K, with their orbits in a magnetic field, in our DFT code (18 atoms): 118 s on 16 vCPUs (Intel Xeon).", "r²SCAN with spin–orbit coupling Fermi sheets at 295 K, with their orbits in a magnetic field, in our DFT code, in which at least one calculation stopped for want of memory: 346 s on 16 vCPUs (AMD EPYC).", "r²SCAN with spin–orbit coupling Fermi sheets at 295 K, with their orbits in a magnetic field, in our DFT code (18 atoms): 97 s on 16 vCPUs (AMD EPYC).", "r²SCAN Fermi sheets at 295 K, for the sum over their triangles, in our DFT code (18 atoms): 684 s on 16 vCPUs (Intel Xeon).", "PBEsol Fermi sheets at 295 K, for the sum over their triangles, in our DFT code (18 atoms): 42 s on 16 vCPUs (AMD EPYC).", "LAK Fermi sheets at 295 K, for the sum over their triangles, in our DFT code (18 atoms): 101 s on 16 vCPUs (AMD EPYC).", "HSE06 Fermi sheets at 295 K, for the sum over their triangles, in our DFT code (18 atoms): 100 s on 16 vCPUs (AMD EPYC).", "r²SCAN with spin–orbit coupling Fermi sheets at 295 K, for the sum over their triangles, in our DFT code (18 atoms): 448 s on 16 vCPUs (Intel Xeon)."]}